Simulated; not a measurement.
{"material": "amorphous Zr₀.₆Y₀.₄O₁.₈ on GaN", "family": "amorphous insulators on GaN and silicon carbide", "design": {"channel": "GaN", "host": "Zr", "guest": "Y", "share": 0.4, "nitrogen": 0}, "what": "one periodic stack of amorphous Zr₀.₆Y₀.₄O₁.₈ and GaN(0001), with two interfaces", "formula": "Ga120Y14Zr21H18N120O72", "method": "Quenched from the melt with the learned potential PET-MAD, and partly relaxed in r²SCAN with the channel's inner planes held. The barriers use this stack's line-up, HSE06 edges for the channel, and dielectric-dependent PBE0 edges for the vibrating glass. The channel is two mirrored halves, whose backs are capped with hydrogen and face each other across a gap.", "check_against_measurements": {"summary": "Barriers for holes were compared with 18 photoemission values from three groups, mostly of simple oxides on GaN. A change of insulator within one group's values was 0.63 eV off, against 1.03 eV for predicting no change, but among the metal oxides alone it was hardly better than predicting no change. Barriers for electrons failed the same check (1.6 eV off, no better than no change), and oxynitrides, the interface's own dipole and the other properties are unchecked.", "properties": {"barrier for holes": {"bar": "missed, with an error in a change of 0.63 eV, where 0.5 was allowed and predicting no change gives 1.03", "least_change_taken_as_resolved": "0.65 eV"}}, "failed": {"barrier for electrons": "an error in a change of 1.63 eV, against a bar of 0.50 and 1.60 for predicting no change"}}, "caveats": ["The hybrid's gaps of these glasses can miss those of real films by about 2 eV either way. Silica's is 9.9 eV against a measured 8.9 (Afanas'ev and Stesmans, 2000), and MgO's barriers on GaN are 2.3 eV for holes and 0.1 for electrons, against a measured 1.2 and 2.8 (Supardan and colleagues, 2019)."], "caution": "Some of these results are doubtful; see the notes after them.", "against_photoemission": "This very pair wasn't compared. In the check's ZrO₂ on GaN, the insulator's conduction edge over the channel's valence edge is 0.32 eV below one group's measured value, and the barrier for holes is 0.75 eV above one group's measured value. This design may miss by another amount.", "quench_ps": 13.8, "barriers_ev": {"electrons": 1.671, "holes": 0.863}, "r2scan_gap_at_one_k_point_ev": 2.426, "largest_force_left_ev_angstrom": 0.086, "structure_from_learned_potential": {"lattice_angstrom": [[9.567, 5.524, 0.0], [-9.567, 5.524, 0.0], [0.0, 0.0, 44.87]], "sites_fractional": [["Ga", 0.9993, 0.4975, 0.6264], ["Ga", 0.1655, 0.8338, 0.6242], ["Ga", 0.0014, 0.0058, 0.6249], ["Ga", 0.1673, 0.3323, 0.6274], ["Ga", 0.33, 0.6662, 0.6272], ["Ga", 0.3405, 0.176, 0.6254], ["Ga", 0.497, 0.4995, 0.6266], ["Ga", 0.6754, 0.831, 0.6268], ["Ga", 0.4993, 0.9973, 0.627], ["Ga", 0.664, 0.3305, 0.6229], ["Ga", 0.832, 0.6638, 0.6159], ["Ga", 0.8292, 0.1609, 0.625], ["N", 0.164, 0.6658, 0.6111], ["N", 0.3333, 0.0015, 0.6117], ["N", 0.1702, 0.169, 0.6112], ["N", 0.3309, 0.5002, 0.612], ["N", 0.503, 0.8293, 0.6129], ["N", 0.5033, 0.3397, 0.6096], ["N", 0.6645, 0.6629, 0.6103], ["N", 0.8336, 0.9986, 0.6101], ["N", 0.6636, 0.163, 0.6104], ["N", 0.8354, 0.4984, 0.6099], ["N", 0.9983, 0.8351, 0.6108], ["N", 0.9992, 0.3311, 0.6123], ["Ga", 0.1667, 0.6661, 0.5677], ["Ga", 0.3345, 0.0011, 0.5679], ["Ga", 0.1678, 0.1679, 0.5678], ["Ga", 0.3324, 0.4999, 0.5683], ["Ga", 0.5001, 0.8327, 0.5687], ["Ga", 0.5, 0.3344, 0.567], ["Ga", 0.6636, 0.6662, 0.5665], ["Ga", 0.833, 0.9998, 0.5673], ["Ga", 0.666, 0.1651, 0.5673], ["Ga", 0.834, 0.4977, 0.5661], ["Ga", 0.0019, 0.8359, 0.5664], ["Ga", 0.0004, 0.3328, 0.5682], ["N", 0.0, 0.5, 0.5532], ["N", 0.1667, 0.8333, 0.5532], ["N", 0.0, 0.0, 0.5532], ["N", 0.1667, 0.3333, 0.5532], ["N", 0.3333, 0.6667, 0.5532], ["N", 0.3333, 0.1667, 0.5532], ["N", 0.5, 0.5, 0.5532], ["N", 0.6667, 0.8333, 0.5532], ["N", 0.5, 0.0, 0.5532], ["N", 0.6667, 0.3333, 0.5532], ["N", 0.8333, 0.6667, 0.5532], ["N", 0.8333, 0.1667, 0.5532], ["Ga", 0.0, 0.5, 0.5095], ["Ga", 0.1667, 0.8333, 0.5095], ["Ga", 0.0, 0.0, 0.5095], ["Ga", 0.1667, 0.3333, 0.5095], ["Ga", 0.3333, 0.6667, 0.5095], ["Ga", 0.3333, 0.1667, 0.5095], ["Ga", 0.5, 0.5, 0.5095], ["Ga", 0.6667, 0.8333, 0.5095], ["Ga", 0.5, 0.0, 0.5095], ["Ga", 0.6667, 0.3333, 0.5095], ["Ga", 0.8333, 0.6667, 0.5095], ["Ga", 0.8333, 0.1667, 0.5095], ["N", 0.1667, 0.6667, 0.4953], ["N", 0.3333, 1.0, 0.4953], ["N", 0.1667, 0.1667, 0.4953], ["N", 0.3333, 0.5, 0.4953], ["N", 0.5, 0.8333, 0.4953], ["N", 0.5, 0.3333, 0.4953], ["N", 0.6667, 0.6667, 0.4953], ["N", 0.8333, 1.0, 0.4953], ["N", 0.6667, 0.1667, 0.4953], ["N", 0.8333, 0.5, 0.4953], ["N", 0.0, 0.8333, 0.4953], ["N", 1.0, 0.3333, 0.4953], ["Ga", 0.1667, 0.6667, 0.4517], ["Ga", 0.3333, 1.0, 0.4517], ["Ga", 0.1667, 0.1667, 0.4517], ["Ga", 0.3333, 0.5, 0.4517], ["Ga", 0.5, 0.8333, 0.4517], ["Ga", 0.5, 0.3333, 0.4517], ["Ga", 0.6667, 0.6667, 0.4517], ["Ga", 0.8333, 1.0, 0.4517], ["Ga", 0.6667, 0.1667, 0.4517], ["Ga", 0.8333, 0.5, 0.4517], ["Ga", 0.0, 0.8333, 0.4517], ["Ga", 1.0, 0.3333, 0.4517], ["N", 0.0, 0.5, 0.4374], ["N", 0.1667, 0.8333, 0.4374], ["N", 0.0, 0.0, 0.4374], ["N", 0.1667, 0.3333, 0.4374], ["N", 0.3333, 0.6667, 0.4374], ["N", 0.3333, 0.1667, 0.4374], ["N", 0.5, 0.5, 0.4374], ["N", 0.6667, 0.8333, 0.4374], ["N", 0.5, 0.0, 0.4374], ["N", 0.6667, 0.3333, 0.4374], ["N", 0.8333, 0.6667, 0.4374], ["N", 0.8333, 0.1667, 0.4374], ["Ga", 0.0, 0.5, 0.3938], ["Ga", 0.1667, 0.8333, 0.3938], ["Ga", 0.0, 0.0, 0.3938], ["Ga", 0.1667, 0.3333, 0.3938], ["Ga", 0.3333, 0.6667, 0.3938], ["Ga", 0.3333, 0.1667, 0.3938], ["Ga", 0.5, 0.5, 0.3938], ["Ga", 0.6667, 0.8333, 0.3938], ["Ga", 0.5, 0.0, 0.3938], ["Ga", 0.6667, 0.3333, 0.3938], ["Ga", 0.8333, 0.6667, 0.3938], ["Ga", 0.8333, 0.1667, 0.3938], ["N", 0.1667, 0.6667, 0.3795], ["N", 0.3333, 1.0, 0.3795], ["N", 0.1667, 0.1667, 0.3795], ["N", 0.3333, 0.5, 0.3795], ["N", 0.5, 0.8333, 0.3795], ["N", 0.5, 0.3333, 0.3795], ["N", 0.6667, 0.6667, 0.3795], ["N", 0.8333, 1.0, 0.3795], ["N", 0.6667, 0.1667, 0.3795], ["N", 0.8333, 0.5, 0.3795], ["N", 0.0, 0.8333, 0.3795], ["N", 1.0, 0.3333, 0.3795], ["H", 0.3333, 1.0, 0.3568], ["H", 0.1667, 0.1667, 0.3568], ["H", 0.3333, 0.5, 0.3568], ["H", 0.5, 0.8333, 0.3568], ["H", 0.6667, 0.6667, 0.3568], ["H", 0.6667, 0.1667, 0.3568], ["H", 0.8333, 0.5, 0.3568], ["H", 0.0, 0.8333, 0.3568], ["H", 1.0, 0.3333, 0.3568], ["Ga", 0.0069, 0.5015, 0.0007], ["Ga", 0.1661, 0.8303, 0.0006], ["Ga", 0.005, 0.9991, 0.0], ["Ga", 0.17, 0.3353, 0.0003], ["Ga", 0.3409, 0.672, 0.0014], ["Ga", 0.3374, 0.1646, 0.9992], ["Ga", 0.5044, 0.5004, 0.9999], ["Ga", 0.671, 0.8382, 0.9997], ["Ga", 0.495, 0.9968, 0.9993], ["Ga", 0.6723, 0.3348, 0.0079], ["Ga", 0.8331, 0.6653, 0.9975], ["Ga", 0.8413, 0.1684, 0.9985], ["N", 0.1719, 0.6671, 0.0149], ["N", 0.3322, 0.9984, 0.015], ["N", 0.1728, 0.1691, 0.0134], ["N", 0.3379, 0.5015, 0.0145], ["N", 0.5062, 0.8386, 0.0151], ["N", 0.5034, 0.3331, 0.0146], ["N", 0.6685, 0.6689, 0.0132], ["N", 0.8382, 0.0027, 0.0143], ["N", 0.669, 0.1641, 0.0124], ["N", 0.8386, 0.5014, 0.015], ["N", 0.9985, 0.8295, 0.0142], ["N", 0.0026, 0.3332, 0.0148], ["Ga", 0.1678, 0.6671, 0.0581], ["Ga", 0.3329, 0.9995, 0.0579], ["Ga", 0.1673, 0.1668, 0.0574], ["Ga", 0.3337, 0.5003, 0.0578], ["Ga", 0.5012, 0.834, 0.058], ["Ga", 0.4984, 0.3332, 0.0586], ["Ga", 0.6675, 0.6675, 0.0571], ["Ga", 0.834, 0.0002, 0.0575], ["Ga", 0.667, 0.1639, 0.058], ["Ga", 0.836, 0.5027, 0.0587], ["Ga", 0.9997, 0.8327, 0.0575], ["Ga", 0.0003, 0.3332, 0.0579], ["N", 0.0, 0.5, 0.0721], ["N", 0.1667, 0.8333, 0.0721], ["N", 0.0, 0.0, 0.0721], ["N", 0.1667, 0.3333, 0.0721], ["N", 0.3333, 0.6667, 0.0721], ["N", 0.3333, 0.1667, 0.0721], ["N", 0.5, 0.5, 0.0721], ["N", 0.6667, 0.8333, 0.0721], ["N", 0.5, 0.0, 0.0721], ["N", 0.6667, 0.3333, 0.0721], ["N", 0.8333, 0.6667, 0.0721], ["N", 0.8333, 0.1667, 0.0721], ["Ga", 0.0, 0.5, 0.1158], ["Ga", 0.1667, 0.8333, 0.1158], ["Ga", 0.0, 0.0, 0.1158], ["Ga", 0.1667, 0.3333, 0.1158], ["Ga", 0.3333, 0.6667, 0.1158], ["Ga", 0.3333, 0.1667, 0.1158], ["Ga", 0.5, 0.5, 0.1158], ["Ga", 0.6667, 0.8333, 0.1158], ["Ga", 0.5, 0.0, 0.1158], ["Ga", 0.6667, 0.3333, 0.1158], ["Ga", 0.8333, 0.6667, 0.1158], ["Ga", 0.8333, 0.1667, 0.1158], ["N", 0.1667, 0.6667, 0.13], ["N", 0.3333, 1.0, 0.13], ["N", 0.1667, 0.1667, 0.13], ["N", 0.3333, 0.5, 0.13], ["N", 0.5, 0.8333, 0.13], ["N", 0.5, 0.3333, 0.13], ["N", 0.6667, 0.6667, 0.13], ["N", 0.8333, 1.0, 0.13], ["N", 0.6667, 0.1667, 0.13], ["N", 0.8333, 0.5, 0.13], ["N", 0.0, 0.8333, 0.13], ["N", 1.0, 0.3333, 0.13], ["Ga", 0.1667, 0.6667, 0.1736], ["Ga", 0.3333, 1.0, 0.1736], ["Ga", 0.1667, 0.1667, 0.1736], ["Ga", 0.3333, 0.5, 0.1736], ["Ga", 0.5, 0.8333, 0.1736], ["Ga", 0.5, 0.3333, 0.1736], ["Ga", 0.6667, 0.6667, 0.1736], ["Ga", 0.8333, 1.0, 0.1736], ["Ga", 0.6667, 0.1667, 0.1736], ["Ga", 0.8333, 0.5, 0.1736], ["Ga", 0.0, 0.8333, 0.1736], ["Ga", 1.0, 0.3333, 0.1736], ["N", 0.0, 0.5, 0.1879], ["N", 0.1667, 0.8333, 0.1879], ["N", 0.0, 0.0, 0.1879], ["N", 0.1667, 0.3333, 0.1879], ["N", 0.3333, 0.6667, 0.1879], ["N", 0.3333, 0.1667, 0.1879], ["N", 0.5, 0.5, 0.1879], ["N", 0.6667, 0.8333, 0.1879], ["N", 0.5, 0.0, 0.1879], ["N", 0.6667, 0.3333, 0.1879], ["N", 0.8333, 0.6667, 0.1879], ["N", 0.8333, 0.1667, 0.1879], ["Ga", 0.0, 0.5, 0.2315], ["Ga", 0.1667, 0.8333, 0.2315], ["Ga", 0.0, 0.0, 0.2315], ["Ga", 0.1667, 0.3333, 0.2315], ["Ga", 0.3333, 0.6667, 0.2315], ["Ga", 0.3333, 0.1667, 0.2315], ["Ga", 0.5, 0.5, 0.2315], ["Ga", 0.6667, 0.8333, 0.2315], ["Ga", 0.5, 0.0, 0.2315], ["Ga", 0.6667, 0.3333, 0.2315], ["Ga", 0.8333, 0.6667, 0.2315], ["Ga", 0.8333, 0.1667, 0.2315], ["N", 0.1667, 0.6667, 0.2458], ["N", 0.3333, 1.0, 0.2458], ["N", 0.1667, 0.1667, 0.2458], ["N", 0.3333, 0.5, 0.2458], ["N", 0.5, 0.8333, 0.2458], ["N", 0.5, 0.3333, 0.2458], ["N", 0.6667, 0.6667, 0.2458], ["N", 0.8333, 1.0, 0.2458], ["N", 0.6667, 0.1667, 0.2458], ["N", 0.8333, 0.5, 0.2458], ["N", 0.0, 0.8333, 0.2458], ["N", 1.0, 0.3333, 0.2458], ["H", 0.3333, 1.0, 0.2685], ["H", 0.1667, 0.1667, 0.2685], ["H", 0.3333, 0.5, 0.2685], ["H", 0.5, 0.8333, 0.2685], ["H", 0.6667, 0.6667, 0.2685], ["H", 0.6667, 0.1667, 0.2685], ["H", 0.8333, 0.5, 0.2685], ["H", 0.0, 0.8333, 0.2685], ["H", 1.0, 0.3333, 0.2685], ["O", 0.499, 0.7321, 0.7208], ["Zr", 0.8757, 0.0086, 0.7732], ["Y", 0.807, 0.9926, 0.8608], ["O", 0.4647, 0.9751, 0.9588], ["Zr", 0.5835, 0.6393, 0.7513], ["O", 0.7193, 0.8264, 0.6664], ["O", 0.4358, 0.0923, 0.8428], ["O", 0.0943, 0.7977, 0.8361], ["O", 0.4507, 0.4464, 0.7306], ["Zr", 0.0089, 0.3556, 0.9312], ["O", 0.7553, 0.2029, 0.8532], ["O", 0.0126, 0.5014, 0.9601], ["O", 0.9676, 0.2997, 0.7102], ["O", 0.8292, 0.8212, 0.8413], ["Zr", 0.8566, 0.2649, 0.8099], ["Zr", 0.5241, 0.8673, 0.9311], ["O", 0.0704, 0.0436, 0.7769], ["Zr", 0.0402, 0.3797, 0.7504], ["O", 0.3853, 0.0942, 0.7791], ["O", 0.1714, 0.3068, 0.736], ["O", 0.5264, 0.9395, 0.764], ["Y", 0.3179, 0.022, 0.6898], ["O", 0.1913, 0.4887, 0.9068], ["Y", 0.689, 0.6241, 0.8237], ["O", 0.1864, 0.5707, 0.7274], ["O", 0.2967, 0.1358, 0.9043], ["O", 0.8138, 0.6251, 0.9584], ["O", 0.0819, 0.3883, 0.7968], ["O", 0.404, 0.6237, 0.7759], ["Y", 0.472, 0.796, 0.8119], ["O", 0.7437, 0.3981, 0.7231], ["Zr", 0.5038, 0.246, 0.8141], ["O", 0.1608, 0.0714, 0.7137], ["O", 0.4608, 0.6887, 0.9058], ["O", 0.6129, 0.2626, 0.895], ["O", 0.2712, 0.6322, 0.8375], ["Y", 0.3312, 0.5075, 0.6965], ["O", 0.0848, 0.0503, 0.8579], ["O", 0.2862, 0.8419, 0.7177], ["O", 0.4548, 0.183, 0.7244], ["O", 0.1768, 0.3681, 0.9594], ["Y", 0.484, 0.3145, 0.9247], ["Y", 0.5549, 0.3813, 0.6952], ["O", 0.3642, 0.1541, 0.9591], ["Zr", 0.2798, 0.9702, 0.9311], ["O", 0.2328, 0.3637, 0.8534], ["Y", 0.8996, 0.8334, 0.6961], ["Zr", 0.3511, 0.5189, 0.9379], ["O", 0.9386, 0.4738, 0.7695], ["O", 0.872, 0.9904, 0.7231], ["O", 0.9154, 0.4461, 0.8347], ["O", 0.4939, 0.5093, 0.6673], ["Zr", 0.3394, 0.5628, 0.8715], ["O", 0.0095, 0.1866, 0.9059], ["Zr", 0.3533, 0.7591, 0.7476], ["Y", 0.2959, 0.2118, 0.7511], ["O", 0.4849, 0.977, 0.6674], ["Zr", 0.9895, 0.8337, 0.8688], ["O", 0.2723, 0.781, 0.787], ["Y", 0.1644, 0.9242, 0.7962], ["Y", 0.0804, 0.6145, 0.8102], ["O", 0.1722, 0.3237, 0.669], ["Zr", 0.0504, 0.1645, 0.6986], ["Zr", 0.1294, 0.6681, 0.6917], ["O", 0.873, 0.8989, 0.8986], ["O", 0.2872, 0.6466, 0.6677], ["O", 0.6829, 0.8757, 0.9585], ["O", 0.582, 0.9228, 0.8489], ["O", 0.8664, 0.1891, 0.7656], ["O", 0.8711, 0.1834, 0.9573], ["O", 0.6715, 0.1259, 0.7162], ["O", 0.6851, 0.3444, 0.6632], ["O", 0.0029, 0.9966, 0.9596], ["Zr", 0.8674, 0.0044, 0.9333], ["O", 0.6376, 0.4129, 0.8398], ["O", 0.1439, 0.8287, 0.6654], ["Zr", 0.8047, 0.302, 0.691], ["O", 0.1087, 0.8443, 0.9049], ["O", 0.6887, 0.0059, 0.9052], ["O", 0.41, 0.935, 0.9036], ["O", 0.3817, 0.4117, 0.9019], ["Zr", 0.1833, 0.2106, 0.8841], ["Zr", 0.8515, 0.5847, 0.7507], ["O", 0.9883, 0.7296, 0.7797], ["O", 0.9807, 0.6884, 0.7145], ["O", 0.4838, 0.4686, 0.9592], ["O", 0.6666, 0.241, 0.7917], ["O", 0.3847, 0.2089, 0.6649], ["O", 0.9806, 0.4948, 0.6678], ["O", 0.3842, 0.6899, 0.961], ["O", 0.8686, 0.0892, 0.8157], ["O", 0.4918, 0.6095, 0.8362], ["O", 0.1566, 0.8164, 0.9599], ["Y", 0.9702, 0.6438, 0.9299], ["O", 0.3806, 0.3169, 0.7972], ["Zr", 0.5726, 0.1328, 0.753], ["Zr", 0.5584, 0.0698, 0.8732], ["Zr", 0.7884, 0.4115, 0.8705], ["O", 0.6777, 0.5498, 0.7773], ["O", 0.8574, 0.618, 0.8803], ["O", 0.6995, 0.8154, 0.781], ["O", 0.8063, 0.1413, 0.6657], ["Y", 0.6378, 0.9391, 0.6924], ["Y", 0.2935, 0.444, 0.8082], ["O", 0.7375, 0.6666, 0.7236], ["O", 0.0067, 0.0189, 0.6655], ["O", 0.9078, 0.4277, 0.9065]]}, "structure_after_r2scan": {"lattice_angstrom": [[9.567, 5.524, 0.0], [-9.567, 5.524, 0.0], [0.0, 0.0, 44.87]], "sites_fractional": [["Ga", 0.9966, 0.4969, 0.6265], ["Ga", 0.1626, 0.8328, 0.6243], ["Ga", 0.9984, 0.0054, 0.6249], ["Ga", 0.1647, 0.3315, 0.6272], ["Ga", 0.3275, 0.6655, 0.6272], ["Ga", 0.3374, 0.1745, 0.6253], ["Ga", 0.4949, 0.4991, 0.6265], ["Ga", 0.6732, 0.8308, 0.6272], ["Ga", 0.4973, 0.9963, 0.6272], ["Ga", 0.6621, 0.3301, 0.6227], ["Ga", 0.8303, 0.664, 0.6166], ["Ga", 0.8273, 0.1605, 0.6256], ["N", 0.1615, 0.6652, 0.6112], ["N", 0.3312, 0.0004, 0.6118], ["N", 0.1677, 0.1686, 0.611], ["N", 0.3286, 0.4995, 0.6119], ["N", 0.5008, 0.8287, 0.6129], ["N", 0.501, 0.3386, 0.6097], ["N", 0.6626, 0.6628, 0.6104], ["N", 0.8311, 0.9987, 0.6101], ["N", 0.6621, 0.1624, 0.6106], ["N", 0.8333, 0.4983, 0.61], ["N", 0.9965, 0.8352, 0.6107], ["N", 0.9968, 0.3307, 0.6123], ["Ga", 0.1664, 0.6661, 0.5678], ["Ga", 0.3342, 0.0009, 0.5681], ["Ga", 0.1675, 0.1679, 0.5678], ["Ga", 0.3321, 0.4998, 0.5684], ["Ga", 0.5, 0.8326, 0.5689], ["Ga", 0.4997, 0.3343, 0.5671], ["Ga", 0.6634, 0.6662, 0.5667], ["Ga", 0.8326, 0.9999, 0.5674], ["Ga", 0.6658, 0.1649, 0.5676], ["Ga", 0.8339, 0.498, 0.5663], ["Ga", 0.0016, 0.8358, 0.5666], ["Ga", 1.0, 0.3326, 0.5684], ["N", 0.0, 0.5, 0.5532], ["N", 0.1667, 0.8333, 0.5532], ["N", 0.0, 0.0, 0.5532], ["N", 0.1667, 0.3333, 0.5532], ["N", 0.3333, 0.6667, 0.5532], ["N", 0.3333, 0.1667, 0.5532], ["N", 0.5, 0.5, 0.5532], ["N", 0.6667, 0.8333, 0.5532], ["N", 0.5, 0.0, 0.5532], ["N", 0.6667, 0.3333, 0.5532], ["N", 0.8333, 0.6667, 0.5532], ["N", 0.8333, 0.1667, 0.5532], ["Ga", 0.0, 0.5, 0.5095], ["Ga", 0.1667, 0.8333, 0.5095], ["Ga", 0.0, 0.0, 0.5095], ["Ga", 0.1667, 0.3333, 0.5095], ["Ga", 0.3333, 0.6667, 0.5095], ["Ga", 0.3333, 0.1667, 0.5095], ["Ga", 0.5, 0.5, 0.5095], ["Ga", 0.6667, 0.8333, 0.5095], ["Ga", 0.5, 0.0, 0.5095], ["Ga", 0.6667, 0.3333, 0.5095], ["Ga", 0.8333, 0.6667, 0.5095], ["Ga", 0.8333, 0.1667, 0.5095], ["N", 0.1667, 0.6667, 0.4953], ["N", 0.3333, 1.0, 0.4953], ["N", 0.1667, 0.1667, 0.4953], ["N", 0.3333, 0.5, 0.4953], ["N", 0.5, 0.8333, 0.4953], ["N", 0.5, 0.3333, 0.4953], ["N", 0.6667, 0.6667, 0.4953], ["N", 0.8333, 1.0, 0.4953], ["N", 0.6667, 0.1667, 0.4953], ["N", 0.8333, 0.5, 0.4953], ["N", 0.0, 0.8333, 0.4953], ["N", 1.0, 0.3333, 0.4953], ["Ga", 0.1667, 0.6667, 0.4517], ["Ga", 0.3333, 1.0, 0.4517], ["Ga", 0.1667, 0.1667, 0.4517], ["Ga", 0.3333, 0.5, 0.4517], ["Ga", 0.5, 0.8333, 0.4517], ["Ga", 0.5, 0.3333, 0.4517], ["Ga", 0.6667, 0.6667, 0.4517], ["Ga", 0.8333, 1.0, 0.4517], ["Ga", 0.6667, 0.1667, 0.4517], ["Ga", 0.8333, 0.5, 0.4517], ["Ga", 0.0, 0.8333, 0.4517], ["Ga", 1.0, 0.3333, 0.4517], ["N", 0.0, 0.5, 0.4374], ["N", 0.1667, 0.8333, 0.4374], ["N", 0.0, 0.0, 0.4374], ["N", 0.1667, 0.3333, 0.4374], ["N", 0.3333, 0.6667, 0.4374], ["N", 0.3333, 0.1667, 0.4374], ["N", 0.5, 0.5, 0.4374], ["N", 0.6667, 0.8333, 0.4374], ["N", 0.5, 0.0, 0.4374], ["N", 0.6667, 0.3333, 0.4374], ["N", 0.8333, 0.6667, 0.4374], ["N", 0.8333, 0.1667, 0.4374], ["Ga", 0.0, 0.5, 0.3938], ["Ga", 0.1667, 0.8333, 0.3938], ["Ga", 0.0, 0.0, 0.3938], ["Ga", 0.1667, 0.3333, 0.3938], ["Ga", 0.3333, 0.6667, 0.3938], ["Ga", 0.3333, 0.1667, 0.3938], ["Ga", 0.5, 0.5, 0.3938], ["Ga", 0.6667, 0.8333, 0.3938], ["Ga", 0.5, 0.0, 0.3938], ["Ga", 0.6667, 0.3333, 0.3938], ["Ga", 0.8333, 0.6667, 0.3938], ["Ga", 0.8333, 0.1667, 0.3938], ["N", 0.1667, 0.6667, 0.3795], ["N", 0.3333, 1.0, 0.3795], ["N", 0.1667, 0.1667, 0.3795], ["N", 0.3333, 0.5, 0.3795], ["N", 0.5, 0.8333, 0.3795], ["N", 0.5, 0.3333, 0.3795], ["N", 0.6667, 0.6667, 0.3795], ["N", 0.8333, 1.0, 0.3795], ["N", 0.6667, 0.1667, 0.3795], ["N", 0.8333, 0.5, 0.3795], ["N", 0.0, 0.8333, 0.3795], ["N", 1.0, 0.3333, 0.3795], ["H", 0.3333, 1.0, 0.3568], ["H", 0.1667, 0.1667, 0.3568], ["H", 0.3333, 0.5, 0.3568], ["H", 0.5, 0.8333, 0.3568], ["H", 0.6667, 0.6667, 0.3568], ["H", 0.6667, 0.1667, 0.3568], ["H", 0.8333, 0.5, 0.3568], ["H", 0.0, 0.8333, 0.3568], ["H", 1.0, 0.3333, 0.3568], ["Ga", 0.0053, 0.5016, 0.0004], ["Ga", 0.165, 0.8305, 0.0005], ["Ga", 0.0035, 0.9995, 0.9997], ["Ga", 0.1687, 0.336, 1.0], ["Ga", 0.3396, 0.6724, 0.0014], ["Ga", 0.3361, 0.1647, 0.9993], ["Ga", 0.5027, 0.5007, 0.9995], ["Ga", 0.6695, 0.8388, 0.9994], ["Ga", 0.4938, 0.9973, 0.9994], ["Ga", 0.6714, 0.3357, 0.0074], ["Ga", 0.8322, 0.6658, 0.9976], ["Ga", 0.8402, 0.169, 0.9984], ["N", 0.1707, 0.6672, 0.0148], ["N", 0.3311, 0.9986, 0.0151], ["N", 0.1714, 0.1696, 0.0133], ["N", 0.3368, 0.5019, 0.0145], ["N", 0.5052, 0.8389, 0.0151], ["N", 0.5024, 0.3338, 0.0145], ["N", 0.6672, 0.6693, 0.0131], ["N", 0.8371, 0.0031, 0.0142], ["N", 0.6682, 0.165, 0.0126], ["N", 0.838, 0.5021, 0.015], ["N", 0.9979, 0.8305, 0.0143], ["N", 0.0019, 0.3338, 0.0147], ["Ga", 0.1675, 0.6671, 0.0579], ["Ga", 0.3327, 0.9995, 0.0579], ["Ga", 0.167, 0.167, 0.0572], ["Ga", 0.3335, 0.5002, 0.0577], ["Ga", 0.5011, 0.834, 0.058], ["Ga", 0.4983, 0.3333, 0.0584], ["Ga", 0.6671, 0.6676, 0.0569], ["Ga", 0.8339, 0.0002, 0.0574], ["Ga", 0.667, 0.1641, 0.0578], ["Ga", 0.836, 0.5027, 0.0585], ["Ga", 0.9995, 0.8329, 0.0574], ["Ga", 0.0003, 0.3332, 0.0577], ["N", 0.0, 0.5, 0.0721], ["N", 0.1667, 0.8333, 0.0721], ["N", 0.0, 0.0, 0.0721], ["N", 0.1667, 0.3333, 0.0721], ["N", 0.3333, 0.6667, 0.0721], ["N", 0.3333, 0.1667, 0.0721], ["N", 0.5, 0.5, 0.0721], ["N", 0.6667, 0.8333, 0.0721], ["N", 0.5, 0.0, 0.0721], ["N", 0.6667, 0.3333, 0.0721], ["N", 0.8333, 0.6667, 0.0721], ["N", 0.8333, 0.1667, 0.0721], ["Ga", 0.0, 0.5, 0.1158], ["Ga", 0.1667, 0.8333, 0.1158], ["Ga", 0.0, 0.0, 0.1158], ["Ga", 0.1667, 0.3333, 0.1158], ["Ga", 0.3333, 0.6667, 0.1158], ["Ga", 0.3333, 0.1667, 0.1158], ["Ga", 0.5, 0.5, 0.1158], ["Ga", 0.6667, 0.8333, 0.1158], ["Ga", 0.5, 0.0, 0.1158], ["Ga", 0.6667, 0.3333, 0.1158], ["Ga", 0.8333, 0.6667, 0.1158], ["Ga", 0.8333, 0.1667, 0.1158], ["N", 0.1667, 0.6667, 0.13], ["N", 0.3333, 1.0, 0.13], ["N", 0.1667, 0.1667, 0.13], ["N", 0.3333, 0.5, 0.13], ["N", 0.5, 0.8333, 0.13], ["N", 0.5, 0.3333, 0.13], ["N", 0.6667, 0.6667, 0.13], ["N", 0.8333, 1.0, 0.13], ["N", 0.6667, 0.1667, 0.13], ["N", 0.8333, 0.5, 0.13], ["N", 0.0, 0.8333, 0.13], ["N", 1.0, 0.3333, 0.13], ["Ga", 0.1667, 0.6667, 0.1736], ["Ga", 0.3333, 1.0, 0.1736], ["Ga", 0.1667, 0.1667, 0.1736], ["Ga", 0.3333, 0.5, 0.1736], ["Ga", 0.5, 0.8333, 0.1736], ["Ga", 0.5, 0.3333, 0.1736], ["Ga", 0.6667, 0.6667, 0.1736], ["Ga", 0.8333, 1.0, 0.1736], ["Ga", 0.6667, 0.1667, 0.1736], ["Ga", 0.8333, 0.5, 0.1736], ["Ga", 0.0, 0.8333, 0.1736], ["Ga", 1.0, 0.3333, 0.1736], ["N", 0.0, 0.5, 0.1879], ["N", 0.1667, 0.8333, 0.1879], ["N", 0.0, 0.0, 0.1879], ["N", 0.1667, 0.3333, 0.1879], ["N", 0.3333, 0.6667, 0.1879], ["N", 0.3333, 0.1667, 0.1879], ["N", 0.5, 0.5, 0.1879], ["N", 0.6667, 0.8333, 0.1879], ["N", 0.5, 0.0, 0.1879], ["N", 0.6667, 0.3333, 0.1879], ["N", 0.8333, 0.6667, 0.1879], ["N", 0.8333, 0.1667, 0.1879], ["Ga", 0.0, 0.5, 0.2315], ["Ga", 0.1667, 0.8333, 0.2315], ["Ga", 0.0, 0.0, 0.2315], ["Ga", 0.1667, 0.3333, 0.2315], ["Ga", 0.3333, 0.6667, 0.2315], ["Ga", 0.3333, 0.1667, 0.2315], ["Ga", 0.5, 0.5, 0.2315], ["Ga", 0.6667, 0.8333, 0.2315], ["Ga", 0.5, 0.0, 0.2315], ["Ga", 0.6667, 0.3333, 0.2315], ["Ga", 0.8333, 0.6667, 0.2315], ["Ga", 0.8333, 0.1667, 0.2315], ["N", 0.1667, 0.6667, 0.2458], ["N", 0.3333, 1.0, 0.2458], ["N", 0.1667, 0.1667, 0.2458], ["N", 0.3333, 0.5, 0.2458], ["N", 0.5, 0.8333, 0.2458], ["N", 0.5, 0.3333, 0.2458], ["N", 0.6667, 0.6667, 0.2458], ["N", 0.8333, 1.0, 0.2458], ["N", 0.6667, 0.1667, 0.2458], ["N", 0.8333, 0.5, 0.2458], ["N", 0.0, 0.8333, 0.2458], ["N", 1.0, 0.3333, 0.2458], ["H", 0.3333, 1.0, 0.2685], ["H", 0.1667, 0.1667, 0.2685], ["H", 0.3333, 0.5, 0.2685], ["H", 0.5, 0.8333, 0.2685], ["H", 0.6667, 0.6667, 0.2685], ["H", 0.6667, 0.1667, 0.2685], ["H", 0.8333, 0.5, 0.2685], ["H", 0.0, 0.8333, 0.2685], ["H", 1.0, 0.3333, 0.2685], ["O", 0.4923, 0.7294, 0.7207], ["Zr", 0.8651, 0.0044, 0.7733], ["Y", 0.7939, 0.9878, 0.861], ["O", 0.4627, 0.9766, 0.9591], ["Zr", 0.5764, 0.6359, 0.7507], ["O", 0.7154, 0.8263, 0.6666], ["O", 0.4326, 0.1011, 0.843], ["O", 0.0878, 0.7944, 0.8366], ["O", 0.4451, 0.4455, 0.7297], ["Zr", 0.0046, 0.3552, 0.9307], ["O", 0.7482, 0.2005, 0.8533], ["O", 0.0079, 0.5003, 0.9599], ["O", 0.9601, 0.3026, 0.7106], ["O", 0.8235, 0.8204, 0.8419], ["Zr", 0.848, 0.2613, 0.8097], ["Zr", 0.5191, 0.8683, 0.9312], ["O", 0.0598, 0.0404, 0.7766], ["Zr", 0.0352, 0.3779, 0.7508], ["O", 0.3763, 0.0896, 0.779], ["O", 0.1645, 0.3037, 0.7344], ["O", 0.5202, 0.9341, 0.7649], ["Y", 0.3127, 0.0179, 0.6897], ["O", 0.1867, 0.4891, 0.9067], ["Y", 0.6862, 0.6292, 0.8217], ["O", 0.1814, 0.5676, 0.7269], ["O", 0.2913, 0.1379, 0.9048], ["O", 0.8127, 0.6256, 0.9586], ["O", 0.0735, 0.384, 0.7972], ["O", 0.3959, 0.6202, 0.7756], ["Y", 0.4636, 0.7937, 0.8118], ["O", 0.7364, 0.4015, 0.7222], ["Zr", 0.499, 0.2506, 0.8136], ["O", 0.1431, 0.0584, 0.7133], ["O", 0.4556, 0.6899, 0.9056], ["O", 0.6079, 0.2659, 0.8948], ["O", 0.2638, 0.6289, 0.8371], ["Y", 0.3254, 0.5055, 0.6965], ["O", 0.085, 0.05, 0.8574], ["O", 0.2842, 0.8395, 0.7173], ["O", 0.4434, 0.1787, 0.7243], ["O", 0.1736, 0.3681, 0.9592], ["Y", 0.4788, 0.316, 0.9246], ["Y", 0.5442, 0.3748, 0.6948], ["O", 0.3605, 0.1548, 0.9592], ["Zr", 0.2744, 0.9714, 0.9311], ["O", 0.2281, 0.3638, 0.8535], ["Y", 0.9117, 0.8432, 0.6981], ["Zr", 0.3466, 0.5202, 0.9375], ["O", 0.9371, 0.4764, 0.7686], ["O", 0.8626, 0.9934, 0.7229], ["O", 0.9051, 0.443, 0.8338], ["O", 0.4874, 0.5053, 0.667], ["Zr", 0.3367, 0.5635, 0.8712], ["O", 0.0034, 0.186, 0.9057], ["Zr", 0.3455, 0.7539, 0.7478], ["Y", 0.2824, 0.2036, 0.7505], ["O", 0.4833, 0.9771, 0.6675], ["Zr", 0.984, 0.8334, 0.8691], ["O", 0.2616, 0.7784, 0.7865], ["Y", 0.1541, 0.9213, 0.7969], ["Y", 0.0731, 0.6128, 0.8106], ["O", 0.1644, 0.3235, 0.6687], ["Zr", 0.0386, 0.166, 0.698], ["Zr", 0.124, 0.6648, 0.6918], ["O", 0.8701, 0.9024, 0.8983], ["O", 0.282, 0.6449, 0.6674], ["O", 0.6789, 0.8753, 0.9583], ["O", 0.57, 0.9217, 0.8489], ["O", 0.8607, 0.1879, 0.7657], ["O", 0.8677, 0.1834, 0.9574], ["O", 0.6597, 0.1245, 0.7163], ["O", 0.6773, 0.3403, 0.663], ["O", 0.9995, 0.9966, 0.9594], ["Zr", 0.8629, 0.0047, 0.9333], ["O", 0.6329, 0.4168, 0.839], ["O", 0.1376, 0.8262, 0.6654], ["Zr", 0.7948, 0.2993, 0.6916], ["O", 0.1038, 0.8458, 0.9053], ["O", 0.683, 0.0052, 0.9053], ["O", 0.4052, 0.9371, 0.9039], ["O", 0.3783, 0.4142, 0.9015], ["Zr", 0.1764, 0.209, 0.8838], ["Zr", 0.8437, 0.5834, 0.7508], ["O", 0.9715, 0.7254, 0.7815], ["O", 0.9801, 0.6889, 0.7153], ["O", 0.479, 0.4692, 0.9589], ["O", 0.6585, 0.2377, 0.7913], ["O", 0.3748, 0.2043, 0.6649], ["O", 0.9741, 0.4947, 0.6678], ["O", 0.3797, 0.6903, 0.961], ["O", 0.8551, 0.0821, 0.8156], ["O", 0.4864, 0.6094, 0.8356], ["O", 0.1538, 0.8166, 0.96], ["Y", 0.9671, 0.6431, 0.9297], ["O", 0.3683, 0.311, 0.7964], ["Zr", 0.5586, 0.1245, 0.7536], ["Zr", 0.5514, 0.0716, 0.8731], ["Zr", 0.7829, 0.4123, 0.8703], ["O", 0.6639, 0.5392, 0.7762], ["O", 0.8547, 0.6183, 0.8811], ["O", 0.6914, 0.808, 0.782], ["O", 0.8083, 0.1422, 0.6665], ["Y", 0.6362, 0.9364, 0.6935], ["Y", 0.2866, 0.4417, 0.8083], ["O", 0.7413, 0.6794, 0.725], ["O", 0.0009, 0.0203, 0.6652], ["O", 0.9028, 0.4256, 0.906]]}, "definitions": "The barrier for holes is the channel's valence edge less the insulator's, and that for electrons is the insulator's conduction edge less the channel's. By our own rule, the glass's valence edge passes over one filled level for every 20 anions, which in oxides usually puts it 0.2 to 0.7 eV under the highest, and with nitrogen can put it further. Its conduction edge passes over up to as many empty levels that are spread over fewer than ten atoms.", "notes_on_the_results": {"known_limit": "Against 12 measured cases on GaN and SiC, ten of this method's conduction edges were within about 0.8 eV, as often high as low. MgO's was about 3 eV too low, and that of an oxide of Al and Ti 1.5 eV too high. So a change in the barrier for electrons between insulators was no better than predicting none. "}, "run_times": ["r²SCAN and HSE06 on the channel's crystal (4 atoms): 11 s on 16 vCPUs (Intel Xeon).", "melt, quench and vibrations of the glass with PET-MAD, 6 runs (98 atoms): 1,517 to 1,562 s each on 4 vCPUs (AMD EPYC).", "r²SCAN relaxation of the glass in the DFT code, 6 runs (98 atoms): 111 to 409 s each on 16 vCPUs (AMD EPYC).", "levels of the glass in the DFT code, once with HSE06 and twice with dielectric-dependent PBE0, 6 runs (98 atoms): 197 to 481 s each on 16 vCPUs (AMD EPYC, Intel Xeon).", "melt and quench of the insulator on the channel with PET-MAD, 10 runs (275 atoms): 709 to 1,829 s each on 16 vCPUs (AMD EPYC, Intel Xeon).", "r²SCAN relaxation of the stack in the DFT code, 10 runs (365 atoms): 313 to 678 s each on 16 vCPUs (AMD EPYC, Intel Xeon)."]}